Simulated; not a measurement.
{"formula": "Cs2CaF4", "space_group": "I4/mmm", "property": "pair of antisites", "of": {"defect": "Ca and Cs on each other's sites", "charge": 0}, "method": {"name": "r²SCAN supercell, relaxed in a fixed cell", "program": "dft", "known_error": "It wasn't checked against measurement; in our tests larger cells changed it by up to 0.52 eV, and may change it by more where the two atoms aren't neighbours or leave their sites."}, "notes": ["Only the neutral defect was calculated, though in a crystal with a gap a charged one may cost less.", "The remaining notes are on the crystal's structure and ground state.", "The gap of a halide in r²SCAN is typically 25 to 35% too narrow, by our tests."], "caution": "Some of these results are doubtful; see the notes after them.", "values": {"energy_to_exchange_two_nearby_atoms_eV": null}, "structure": {"cell": {"a": 4.491, "c": 14.869}, "sites": [["Cs", "4e", 0, 0, 0.3508], ["Ca", "2a", 0, 0, 0], ["F", "4c", 0, 0.5, 0], ["F", "4e", 0, 0, 0.1513]], "relaxed_in": "r²SCAN", "starting_structure": "a calculated one from the Materials Project"}, "ground_state": {"method": "r²SCAN", "program": "dft", "energy_above_hull_meV_per_atom": 0, "magnetic_order": "none"}, "notes_on_the_results": {"notes": ["Its energy isn't settled. Of the 32 atoms over 5.0 Å away, it moves 1 by more than the 0.5 Å that is allowed. The largest such move is F's 0.94 Å, so the supercell may be too small for it, or the crystal unstable. In a supercell of 63 atoms that repeats every 12.1 Å, the calculation gave 2.73 eV for the exchange of Ca–Cs (3.87 Å). A lone swap's energy in this crystal may be very different, so nothing here counts as a value. A learned potential (PET-OMat) gave DFT its first guess."]}, "run_times": {"this_property": ["The learned potential PET-OMat, relaxations of a supercell with an antisite pair (63 atoms, 1 defect position): 65 s on 16 vCPUs (AMD EPYC).", "r²SCAN relaxation in a fixed cell, 3 runs (63 atoms, 4 k-points): from 32 s (5 steps) to 42 s (7 steps) on 16 vCPUs (Intel Xeon), summing to 1.8 min.", "r²SCAN single point, 5 runs (63 atoms): from 16 s (4 k-points, spin-polarised) to 48 s (16 k-points) on 16 vCPUs, summing to 2.3 min.", "r²SCAN single point, 2 runs (7 atoms): 6 s (36 k-points) and 8 s (144 k-points) on 4 vCPUs (Intel Xeon).", "Together these used 83 vCPU-minutes.", "Its runs, timed or not, include those on the perfect crystal."]}}